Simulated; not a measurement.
{"formula": "Ca6Mg7", "space_group": "R-3m", "property": "electric field gradients and quadrupole couplings", "method": {"name": "r²SCAN", "program": "dft", "known_error": "In our tests on 74 crystals, 83 quadrupole couplings of various elements lay typically 10% from the measured ones, and within 25% four times in five, though small ones can be far off."}, "notes": ["The gradients are for atoms at rest. Vzz is the tensor's principal value of largest size. A coupling is the size of eQVzz/h, for the isotope's tabulated quadrupole moment Q (Stone, IAEA, INDC(NDS)-0833, 2021). A site's number counts its element's sites in the structure's order."], "caution": "Some of these results are doubtful; see the notes after them.", "structure": {"cell": {"a": 6.329, "c": 34.854}, "sites": [["Ca", "6c", 0, 0, 0.1668], ["Ca", "6c", 0, 0, 0.3476], ["Ca", "6c", 0, 0, 0.4494], ["Mg", "3a", 0, 0, 0], ["Mg", "18h", 0.1661, 0.8339, 0.7405]], "relaxed_in": "r²SCAN", "starting_structure": "a calculated one from the Alexandria database"}, "values": {"sites": {"Ca1": {"Vzz_1e21_V_per_m2": -0.94, "asymmetry": 0.0, "isotope": "43Ca", "quadrupole_coupling_size_MHz": 0.932, "highest_NQR_line_MHz": 0.2}, "Ca2": {"Vzz_1e21_V_per_m2": null}, "Ca3": {"Vzz_1e21_V_per_m2": 1.81, "asymmetry": 0.0, "isotope": "43Ca", "quadrupole_coupling_size_MHz": 1.78, "highest_NQR_line_MHz": 0.382}, "Mg1": {"Vzz_1e21_V_per_m2": -0.04}, "Mg2": {"Vzz_1e21_V_per_m2": 0.31, "asymmetry": 0.47, "Vzz_axis": "along c", "isotope": "25Mg", "quadrupole_coupling_size_MHz": 1.47, "highest_NQR_line_MHz": 0.423}}}, "ground_state": {"method": "r²SCAN", "program": "dft", "energy_above_hull_meV_per_atom": 28, "magnetic_order": "none"}, "notes_on_the_results": {"notes": ["In 10²¹ V/m², Vzz comes out as +0.44 (asymmetry 0.00) at Ca2. That isn't given as a value, since it changes much with the k-points.", "At Mg1, a coarser mesh of k-points changes the gradient by 61%.", "At Mg2, a coarser mesh of k-points changes the gradient by 17%.", "At Ca1 and Ca3, a coarser mesh of k-points may change the gradient by up to a quarter, or by 0.04 × 10²¹ V/m² where it is small.", "At Mg1 the asymmetry comes out as 0.00, with Vzz along c, and 25Mg's coupling and highest NQR line as 0.177 and 0.053 MHz. Only Vzz is given as a value, and it shows only that the gradient is near zero, since in a metal so small a one may be mostly the k-mesh's noise."]}, "run_times": {"this_property": ["r²SCAN single point with electric field gradients (13 atoms, 500 k-points): 8 s on 16 vCPUs (AMD EPYC).", "r²SCAN single point with electric field gradients (13 atoms, 256 k-points): 28 s on 4 vCPUs (AMD EPYC).", "Together these used 4.0 vCPU-minutes."]}}